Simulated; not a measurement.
{"formula": "CaMgSi", "space_group": "P2_1/m", "property": "spin–orbit splittings at the band edges", "method": {"name": "r²SCAN with spin–orbit coupling", "program": "dft", "known_error": "In our tests on 11 semiconductors with no atom heavier than tellurium, r²SCAN's split-off energies were typically 5% under the measured ones (in Carrier and Wei, arXiv:cond-mat/0403409), while its gaps are usually too narrow, and its spin splittings have had only one test against measurement (Sakano et al., arXiv:1205.3005)."}, "notes": ["The bands, and so the gap, were made self-consistent with spin–orbit coupling, with no atom moved.", "The crystal has an inversion, which with time reversal keeps every level twofold, so no band's spins are split."], "caution": "The crystal's structure or ground state is in some doubt; see the notes after the results.", "structure": {"cell": {"a": 7.334, "b": 4.431, "c": 12.625, "beta": 90.17}, "sites": [["Ca", "2e", 0.0074, 0.25, 0.2959], ["Ca", "2e", 0.5207, 0.25, 0.3779], ["Ca", "2e", 0.6494, 0.25, 0.0859], ["Mg", "2e", 0.0147, 0.25, 0.908], ["Mg", "2e", 0.1488, 0.25, 0.5405], ["Mg", "2e", 0.6497, 0.25, 0.7909], ["Si", "2e", 0.2268, 0.25, 0.0906], ["Si", "2e", 0.2773, 0.25, 0.7505], ["Si", "2e", 0.7709, 0.25, 0.5778]], "relaxed_in": "r²SCAN", "starting_structure": "a calculated one from the Alexandria database"}, "values": {"r²SCAN_gap_without_the_coupling_eV": 0.28, "r²SCAN_gap_with_the_coupling_eV": 0.28, "valence_top_at": "Γ", "conduction_bottom_at": "Γ", "valence_spin_splitting_meV": 0, "valence_spin_splitting_coefficient_α_eV_Å": 0, "conduction_spin_splitting_meV": 0, "conduction_spin_splitting_coefficient_α_eV_Å": 0}, "measured": ["Measured on CaMgSi (Pnma): band gap 0.26 eV (photoemission)."], "ground_state": {"method": "r²SCAN", "program": "dft", "energy_above_hull_meV_per_atom": 8, "magnetic_order": "none"}, "notes_on_the_results": {"notes": ["Without the coupling, the valence edge at Γ has three levels within 183 meV. With it, the second pair of levels there lies 96 meV lower than the first, and the third 186 meV lower. The closest fit to one threefold level has a split-off energy of 28 meV. That doesn't count as a value, since unrelated levels can fit so small an energy by chance.", "Without the coupling, the conduction edge isn't a threefold level that lies clear of the other bands, so it gets no split-off energy.", "The remaining notes are on the crystal's structure and ground state.", "The crystal lies 8 meV per atom above another structure of this formula, a measured one (COD 4000954) in space group Pnma.", "In r²SCAN, a gap as narrow as this crystal's is often half the real one, or less."]}, "run_times": {"this_property": ["r²SCAN+SOC single point with band energies (18 atoms, 40 k-points, with a search for the band edges over many further k-points): 19 s on 16 vCPUs (AMD EPYC)."]}}